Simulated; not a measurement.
{"formula": "(NH4)4(CO3)(HCO3)2·H2O", "space_group": "Fmm2", "property": "refractive index and optical absorption", "method": {"name": "r²SCAN+rVV10 by independent particles, moved to HSE06's gap, without excitons, local fields, phonons or spin–orbit coupling", "program": "dft", "known_error": "In our tests on three crystals of molecules or rare-gas atoms the refractive index was 6 to 9% too high, partly because their relaxed cells are denser than the measured ones."}, "notes": ["Local fields, which are strong in a molecule or a molecular ion, would lower the index most along its bonds, and can halve the birefringence, though they hardly changed a carbonate's.", "The onsets rest on HSE06's gap, which is too narrow in such crystals, and leave out excitons, which lower a real edge and so take back much of that error, or reverse it. In our two tests, that gap lay 0.3 and 0.4 eV above the measured edge of absorption.", "The remaining notes are on the crystal's structure and ground state.", "In a crystal of molecules, the gap in r²SCAN+rVV10 was typically 35 to 45% narrower than by G₀W₀ in our tests."], "structure": {"cell": {"a": 6.931, "b": 15.744, "c": 10.498}, "sites": [["C", "4a", 0, 0, 0], ["C", "8c", 0, 0.2244, 0.4851], ["H", "8c", 0, 0.0501, 0.455], ["H", "8c", 0, 0.1545, 0.0142], ["H", "16e", 0.163, 0.1696, 0.2842], ["H", "16e", 0.1579, 0.076, 0.2068], ["H", "16e", 0.1655, 0.1452, 0.6739], ["H", "16e", 0.169, 0.0959, 0.8174], ["O", "4a", 0, 0, 0.1228], ["O", "4a", 0, 0, 0.4001], ["O", "8c", 0, 0.0705, 0.9385], ["O", "8c", 0, 0.1518, 0.537], ["O", "8c", 0, 0.2095, 0.0653], ["O", "8c", 0, 0.2387, 0.3668], ["N", "16e", 0.2472, 0.1217, 0.2454]], "relaxed_in": "r²SCAN+rVV10", "starting_structure": "a measured one from the Crystallography Open Database"}, "values": {"refractive_index_at_long_wavelengths": 1.52, "electronic_permittivity": 2.32, "refractive_index_at_589_nm": 1.53, "refractive_index_at_589_nm_by_polarisation": {"along a": 1.45, "along b": 1.57, "along c": 1.58}, "birefringence_at_long_wavelengths": 0.125, "birefringence_at_589_nm": 0.131, "abbe_number": 74, "onset_of_direct_absorption_at_1_per_μm_eV": 7.59, "onset_above_band_gap_eV": 0.88, "onset_of_direct_absorption_at_10_per_μm_eV": 8.38, "direct_absorption_at_589_nm_per_μm": 0, "efficiency_of_an_ideal_solar_cell_0.5_μm_thick_by_direct_absorption_percent": 0.0}, "ground_state": {"method": "r²SCAN+rVV10", "program": "dft", "energy_above_hull_meV_per_atom": 0, "magnetic_order": "none"}, "notes_on_the_results": {"notes": ["Every transition is moved up by 1.40 eV, which makes the least direct gap 6.72 eV, as in HSE06. That is also its band gap, to within 0.02 eV.", "The transition across r²SCAN+rVV10's least direct gap, at Γ, is forbidden or nearly so: its Kane energy 2|p|²/m is under 0.01 eV. The first transition at that point whose mean Kane energy is 1 eV or more lies 1.21 eV higher.", "Direct absorption that is under 1 per μm, but can still matter in a thick piece, begins at the least direct gap of 6.72 eV.", "Some polarisation reaches 1 per μm at 7.44 eV, and at 7.68 eV all of them do, a spread of 0.25 eV. By axis, it is first reached at 7.68 eV along a, 7.44 eV along b and 7.60 eV along c.", "Up to 14 eV, the mean ε₂, smoothed by 0.1 eV, has a peak of 4.1 at 9.3 eV."]}, "run_times": {"this_property": ["HSE06 single point with band energies (37 atoms, 3×3×3 k-mesh, bands at 5 k-points): 25 s on 16 vCPUs (AMD EPYC).", "r²SCAN+rVV10 single point with independent-particle optics (37 atoms, 63 k-points, 134 bands, k·p interpolation between the k-points): 24 s on 16 vCPUs (AMD EPYC).", "r²SCAN+rVV10 single point with independent-particle optics (37 atoms, 63 k-points, 1 k-point for the optics, 56 empty bands): 15 s on 16 vCPUs (AMD EPYC).", "Together these used 17 vCPU-minutes."]}}